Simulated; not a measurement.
{"formula": "Ag2TaV2S6", "space_group": "P-1", "property": "electric field gradients and quadrupole couplings", "method": {"name": "r²SCAN", "program": "dft", "known_error": "In our tests on 74 crystals, none a known magnet or with a U, 83 quadrupole couplings lay typically 10% from the measured ones, but small ones can be far off, and in four salts with nearly degenerate d orbitals Fe's Mössbauer splittings were mostly 1.6 to 3 times too large."}, "notes": ["The gradients are for atoms at rest. Vzz is the tensor's principal value of largest size. A coupling is the size of eQVzz/h, for the isotope's tabulated quadrupole moment Q (Stone, IAEA, INDC(NDS)-0833, 2021). A site's number counts its element's sites in the structure's order.", "Spin–orbit coupling is left out, which can move the gradients at and beside Ta. In our tests it moved some heavy elements' by next to nothing, and Bi's in Bi₂Se₃ by over half.", "The gradients are those of the magnetic state, whose order, uneven filling of the orbitals or slight distortion can give a site a gradient or an asymmetry that the structure's symmetry forbids. Where it makes a site's atoms differ, the largest is given. An NQR line leaves out the hyperfine field of that order, which would split it.", "The remaining notes are on the crystal's structure and ground state.", "r²SCAN can choose the wrong magnetic order, or give one to a crystal that really has none."], "caution": "Some of these results are doubtful; see the notes after them.", "structure": {"cell": {"a": 5.975, "b": 6.003, "c": 7.287, "alpha": 82.07, "beta": 73.96, "gamma": 60.51}, "sites": [["Ag", "2i", 0.2433, 0.2422, 0.4637], ["Ta", "1a", 0, 0, 0], ["V", "2i", 0.3465, 0.3487, 0.9979], ["S", "2i", 0.0738, 0.3343, 0.8022], ["S", "2i", 0.2682, 0.9982, 0.1976], ["S", "2i", 0.3977, 0.6714, 0.7885]], "relaxed_in": "r²SCAN", "starting_structure": "a calculated one from the Alexandria database"}, "values": {"sites": {"Ag": {"Vzz_1e21_V_per_m2": 11.8, "asymmetry": 0.97}, "Ta": {"Vzz_1e21_V_per_m2": -8.14, "asymmetry": 0.79, "isotope": "181Ta", "quadrupole_coupling_size_MHz": 624, "highest_NQR_line_MHz": 125}, "V": {"Vzz_1e21_V_per_m2": -4.13, "asymmetry": 0.62, "Vzz_axis": "at 79° to its shortest bond (to S)", "isotope": "51V", "quadrupole_coupling_size_MHz": 5.2, "highest_NQR_line_MHz": 1.07}, "S1": {"Vzz_1e21_V_per_m2": 3.99, "asymmetry": 0.58, "isotope": "33S", "quadrupole_coupling_size_MHz": 6.69, "highest_NQR_line_MHz": 3.53}, "S2": {"Vzz_1e21_V_per_m2": 2.88, "asymmetry": 0.81, "isotope": "33S", "quadrupole_coupling_size_MHz": 4.84, "highest_NQR_line_MHz": 2.67}, "S3": {"Vzz_1e21_V_per_m2": 2.97, "asymmetry": 0.21, "isotope": "33S", "quadrupole_coupling_size_MHz": 4.99, "highest_NQR_line_MHz": 2.51}}}, "ground_state": {"method": "r²SCAN", "program": "dft", "energy_above_hull_meV_per_atom": 33, "magnetic_order": "antiferromagnetic"}, "notes_on_the_results": {"notes": ["By Löwdin's projections, V's d orbitals hold 3.73 electrons, and dxy + dx²−y² − (dxz + dyz)/2 − dz² is −0.26, with z along the axis of Vzz. These counts move charge from anions to cations, so they compare only between sites with like neighbours, and to about 0.03 electron. A positive imbalance makes Vzz more positive, but uneven p orbitals, which aren't counted, often outweigh it.", "Where the asymmetry is near 1, Vzz's sign and axis say little.", "The remaining notes are on the crystal's structure and ground state.", "The crystal's relaxation began in space group C2/m with 11 atoms in the primitive cell, and didn't keep that symmetry.", "Without a U, the gap in r²SCAN of a compound with moments on an open d shell can be several times too narrow."]}, "run_times": {"this_property": ["r²SCAN single point with electric field gradients (22 atoms, 90 k-points, spin-polarised): 70 s on 16 vCPUs (AMD EPYC).", "r²SCAN single point (22 atoms, 90 k-points, spin-polarised): 79 s on 16 vCPUs (AMD EPYC).", "Together these used 40 vCPU-minutes."]}}